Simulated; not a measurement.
{"formula": "Yb3Ni", "space_group": "Pnma", "property": "relaxed structure and formation energy", "method": {"name": "r²SCAN", "program": "our DFT code", "known_error": "On alloys and other crystals with few anions or none in our tests, it missed measured formation enthalpies by 0.05 eV per atom and volumes by 1.5% on average. Its competing phases and elements may have used any of our builds. Put on one zero, their energies agreed within 0.13 meV per atom in nine of ten, but about one magnetic run in fifty ended in another state."}, "notes": ["A learned potential took the relaxation's first steps, and DFT finished it. No distortion of lower symmetry was looked for, except any that an order of spins or orbitals brings, so the crystal may be unstable against one.", "The hull is built from a list of measured and predicted phases of these elements, in the same method. Most of those were relaxed by a learned potential and then loosely by DFT, which in a few left the potential's cell as it was.", "In our tests the cohesive energies of 22 transition metals missed by 0.4 eV per atom on average, and a compound carries its elements' errors in proportion.", "The states at the Fermi level are averaged over about 0.1 eV.", "A label such as Yb1 counts that element's sites, in the structure's order.", "The formation energy is relative to fcc Yb and ferromagnetic fcc Ni.", "Our list of phases has no other structure of this formula, so none was compared.", "r²SCAN binds trivalent Yb too weakly, by about 0.6 eV for each Yb atom beyond its usual error, and divalent YbCl₂ by 0.4, in our tests against measurement. It also puts Yb's filled 4f levels too high, which narrows the gap of a compound of divalent Yb or closes it."], "caution": "Some of these results are doubtful; see the notes after them.", "structure": {"cell": {"a": 7.252, "b": 9.226, "c": 6.227}, "sites": [["Yb", "4c", 0.0399, 0.25, 0.1411], ["Yb", "8d", 0.1735, 0.0652, 0.6619], ["Ni", "4c", 0.3792, 0.25, 0.9504]], "relaxed_in": "r²SCAN", "before_relaxation": {"source": "a calculated one from the Materials Project", "space_group": "Pnma", "cell": {"a": 7.224, "b": 9.612, "c": 6.367}, "sites": [["Yb", "4c", 0.0463, 0.25, 0.1443], ["Yb", "8d", 0.1721, 0.0701, 0.6693], ["Ni", "4c", 0.387, 0.25, 0.9476]]}}, "values": {"formation_energy_eV_per_atom": -0.176, "energy_above_hull_meV_per_atom": 0, "cohesive_energy_eV_per_atom": 2.86, "band_gap_eV": 0.0, "states_at_fermi_level_per_eV_per_atom": null, "unenhanced_sommerfeld_coefficient_mJ_per_K2_per_mol_of_atoms": null, "density_g_per_cm3": 9.21, "volume_Å3_per_atom": 26.04, "magnetic_order": null, "formation_energy_with_spin_orbit_eV_per_atom": -0.202, "band_gap_with_spin_orbit_eV": 0.0, "states_at_fermi_level_with_spin_orbit_per_eV_per_atom": null, "dimensions_of_bonding": 3, "is_polar": false, "nearest_neighbours_Å": {"Yb–Ni": 2.73}, "neighbours": {"Yb1": "2 Ni at 2.73 and 2.80 Å (140° apart) and 8 Yb at 3.52 to 3.68 Å", "Yb2": "3 Ni (1 at 2.82, 1 at 2.89 and 1 at 3.22 Å) and 8 Yb at 3.41 to 3.68 Å", "Ni": "8 Yb at 2.73 to 3.22 Å"}, "lowest_mixture_of_other_formulas": [{"formula": "Yb5Ni2", "space_group": "C2/c", "share_of_atoms": 0.875, "formation_energy_eV_per_atom": -0.196, "structure_is_by_analogy": true}, {"formula": "Yb", "space_group": "Im-3m", "share_of_atoms": 0.125, "formation_energy_eV_per_atom": -0.024, "lies_below_the_elements_reference": true, "structure_is_from": "the Materials Project"}], "energy_above_that_mixture_meV_per_atom": -1}, "notes_on_the_results": {"notes": ["The values with spin–orbit coupling rest on a further run, with no atom moved. All the others leave it out. In our tests on six compounds, our DFT code and VASP differed by 0.01 eV per atom on average in the coupling's effect on the formation energy. The coupling's change in the states at the Fermi level is only rough, above all near a band's edge, since its tetrahedra aren't corrected for the bands' curvature. The states vary steeply with energy near the Fermi level, so their average can be far from the density at that level itself.", "The relaxed crystal is itself among the listed phases, one from the Materials Project, and the Materials Project or the COD lists a sample in its space group.", "No lower state came from starting with parallel or opposed spins.", "Spin–orbit coupling's change in the states at the Fermi level is so large that it may come from a sharp peak in the density of states, and is then unreliable."]}, "run_times": {"relaxation_and_ground_state": ["Our DFT code, r²SCAN single point, 2 runs (16 atoms): 30 s (72 k-points, light settings) and 40 s (24 k-points, spin-polarised) on 4 vCPUs (AMD EPYC).", "Our DFT code, r²SCAN single point, 11 runs (16 atoms): from 18 s to 35 s (both of those: 72 k-points, spin-polarised, light settings) on 16 vCPUs, summing to 4.5 min.", "Our DFT code, r²SCAN relaxation, 2 runs (16 atoms, 96 k-points): 14 s (2 steps) and 22 s (6 steps) on 16 vCPUs (AMD EPYC).", "Our DFT code, r²SCAN single point with band energies (16 atoms, 120 k-points, bands at 135 k-points): 37 s on 16 vCPUs (AMD EPYC).", "Our DFT code, r²SCAN single point with density of states (16 atoms, 54 k-points, 432-point k-mesh for the density of states): 26 s on 16 vCPUs (AMD EPYC).", "Our DFT code, r²SCAN+SOC single point with density of states (16 atoms, 54 k-points, 432-point k-mesh for the density of states): 1.7 min on 16 vCPUs (AMD EPYC).", "Together these used 2.2 vCPU-hours."]}}